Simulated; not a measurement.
{"formula": "ScPtIn", "space_group": "P-62m", "property": "surface energy and work function", "of": {"face": "(1 0 -1 0)", "termination": "half a plane of ScPtIn, with In at 1.79 Å beneath it as cut"}, "method": {"name": "r²SCAN on a slab", "program": "dft", "known_error": "In our r²SCAN tests, work functions were 0.2 eV too low on average and up to 0.7 (37 faces of 16 crystals), and five elements' mean surface energies within 21% of measurement; compounds' are untested."}, "notes": ["The surface stress is rough: in our test on one face of a metal, it went from 0.8 to 1.9 N/m with the mesh and the thickness.", "The cut leaves half of one plane on each side, and a face that ends in a whole plane can have very different values.", "The slab is bare and stoichiometric. A learned potential (PET-OMat) chose its cut and starting positions, from which r²SCAN relaxed it. A reconstruction may have been missed, and no other thickness was tried.", "The values leave out spin–orbit coupling."], "caution": "The crystal's structure or ground state is in some doubt; see the notes after the results.", "values": {"surface_energy_J_per_m2": 1.45, "work_function_eV": 4.04, "tensile_surface_stress_averaged_over_directions_N_per_m": 0.8, "outer_atoms_move_out_from_slab_middle_A": {"In": 0.25, "Pt": -0.25, "Sc": -0.47}}, "structure": {"cell": {"a": 7.562, "c": 3.527}, "sites": [["Sc", "3f", 0.3994, 0, 0], ["Pt", "1a", 0, 0, 0], ["Pt", "2d", "1/3", "2/3", 0.5], ["In", "3g", 0.7274, 0, 0.5]], "relaxed_in": "r²SCAN", "starting_structure": "a calculated one from the Materials Project", "slab": {"atoms": 36, "thickness_A": 13.1, "surface_cell": {"a": 3.53, "b": 15.12, "gamma": 90.0}}}, "ground_state": {"method": "r²SCAN", "program": "dft", "energy_above_hull_meV_per_atom": 0, "magnetic_order": "none"}, "notes_on_the_results": {"notes": ["The cut breaks 15.0 Sc–In (3.20 Å), 15.0 Sc–Pt (2.91 to 3.02 Å) and 11.2 Pt–In (2.71 to 2.78 Å) bonds per nm², for the two new faces together.", "Another cut of this face gives 1.48 J/m², as the mean of its two sides.", "The remaining notes are on the crystal's structure and ground state.", "Learned potentials relaxed some other structures of this formula and put them higher, and DFT didn't calculate them, so one may still be lower."]}, "run_times": {"this_property": ["The learned potential PET-OMat, first guess at the structure, which DFT may not use (9 atoms): 13 s on 4 vCPUs (AMD EPYC).", "The learned potential PET-OMat, screening and relaxations of candidate slabs, 3 runs (at most 112 atoms): from 37 s (1 face) to 3.3 min (10 faces) on 16 vCPUs (AMD EPYC), summing to 5.0 min.", "r²SCAN relaxation in a fixed cell, 6 runs (cell with vacuum): from 36 s (27 atoms, 33 k-points, 4 steps) to 5.7 min (72 atoms, 15 k-points, 6 steps) on 16 vCPUs (AMD EPYC), summing to 10 min.", "r²SCAN single point, 8 runs: from 40 s (27 atoms, 80 k-points, cell with vacuum) to 4.3 min (72 atoms, 28 k-points, cell with vacuum) on 16 vCPUs (AMD EPYC), summing to 13 min.", "r²SCAN single point, 3 runs (9 atoms): from 2.0 min (1,280 k-points) to 2.3 min (1,440 k-points) on 4 vCPUs (AMD EPYC), summing to 6.3 min.", "Together these used 8.0 vCPU-hours.", "These runs were for 6 cuts of its faces together."]}}